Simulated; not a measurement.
{"guest": "Si", "face": "Pt(111)", "about": "Si on the face and between the atoms under it. That bears on whether it gathers at the face of a growing film of Pt, or is buried in it.", "coverage": "1 Si atom in the cell, or 2.1 on each nm²", "method": "Plane-wave PAW DFT in VASP 6.6.1, with its usual datasets at 450 eV. rev-vdW-DF2 made the structures, from the proposals of the learned potential PET-MAD. RPBE, BEEF-vdW and r²SCAN+rVV10 are single points on those, with all lengths scaled to each one's own lattice. The face is an ideal one, in a small cell with no other defect, and energies are electronic unless they say otherwise. The slab is Pt42, 11.4 Å thick with its lowest 14 atoms held, in a cell of 0.47 nm² by 24.9 Å. Its k-mesh is 3×3 for structures and 5×5 for energies, which are extrapolated from a Gaussian smearing of 0.2 eV, and have a dipole correction. The slab's runs have no spin, and each state was tested for a magnet from one start in rev-vdW-DF2. Against rev-vdW-DF2's, lengths are +1.0% in RPBE, +1.1% in BEEF-vdW, -0.4% in r²SCAN+rVV10. A depth is measured from the surface that a ball of radius 4 Å traces as it rolls over the film's nuclei. An atom is on the face where that is negative, shallow down to 2.15 Å, and deep from there to 4.3 Å.", "search": "PET-MAD relaxed 50 starts of the atom, on the face and under it, and found 6 minima that leave the other atoms on their sites. DFT relaxed the lowest few of each zone. A zone's state is the lowest that ended there. Any structure in which whole planes of the film had slid was set aside, even if lower, since these values are for the unfaulted film. PET-MAD then tried 24 bands between near minima, and 48 pushes of the atom. A top is the highest saddle that DFT converged on the lowest route that was found between two states, and was followed down on both sides. A route may begin at any site on the face whose depth is less than −0.8 Å, since moves along the face are taken to be easier. A lower state or route may exist, and a hop this near the face needn't have the bulk's barrier. Last, as a test, each buried state with a film atom over 0.6 Å off its clean site was shaken at random, by about 0.08 Å an atom, and relaxed again. One such shake can miss an unstable state.", "known_errors": ["Our check against measurements, mostly quoted ones, had only lone atoms in pure metals, with no halogen and only two on a lattice site. It added the interstitials' zero-point energies. For the deepest H's energy against the enthalpy of solution in the bulk, in 14 cases (H), rev-vdW-DF2 was off by a mean 0.11 eV (24% of their mean size), and by 21% in the changes between them, which met our mark. The first figure is 42% in RPBE, 52% in BEEF-vdW and 23% in r²SCAN+rVV10. For the face's state against the deepest, beside the enthalpy of segregation, in 15 cases (C, S, Si and H), rev-vdW-DF2 was off by a mean 0.29 eV (23% of their mean size), and by 56% in the changes between them, which missed our mark. The first figure is 25% in RPBE, 25% in BEEF-vdW and 30% in r²SCAN+rVV10. Those on a lattice site were off by 0.70 eV (50%) and 0.75 eV (79%), against measurements that we had marked beforehand as weak.", "For the barriers against measured ones, most of which are of diffusion in the bulk and were set beside the inner hop's, in 15 cases (C, H, N and O), rev-vdW-DF2 was off by a mean 0.24 eV (18% of their mean size), and by 34% in the changes between them, which missed our mark. The first figure is 17% in RPBE, 19% in BEEF-vdW and 19% in r²SCAN+rVV10.", "In random samples, the differences between a case's states and tops moved by a mean 0.01 eV (1% of their mean size) and at most 0.10 eV, in 174 cases, with two more k-points each way in rev-vdW-DF2. Lone atoms' formation energies then moved by a mean 0.01 eV (1% of their mean size) and at most 0.14 eV, in 171 cases. The Bader charges' grid wasn't tested.", "Our DFT code, a second code with its own datasets, differed on the energies between states and tops by a mean 0.02 eV (1% of their mean size) and at most 0.14 eV, in 122 cases, and in r²SCAN+rVV10 by a mean 0.02 eV (1% of their mean size) and at most 0.15 eV, in 122 cases. It didn't repeat the formation energies.", "On lattice sites, a larger slab moved those differences in rev-vdW-DF2 by a mean 0.11 eV (13% of their mean size) and at most 0.53 eV, in 18 cases, and the formation energies by a mean 0.09 eV (5% of their mean size) and at most 0.59 eV, in 20 cases.", "Between the atoms, a larger slab moved those differences in rev-vdW-DF2 by a mean 0.08 eV (4% of their mean size) and at most 0.37 eV, in 9 cases, and the formation energies by a mean 0.05 eV (4% of their mean size) and at most 0.20 eV, in 9 cases.", "With three times the starts, on the same potential, 1 of 119 states and 1 of 15 tops were new or over 0.05 eV lower."], "states": {"on the face": {"formation_energy_eV": {"from": "solid Si", "rev-vdW-DF2": -1.65, "RPBE": -1.52, "BEEF-vdW": -1.5, "r²SCAN+rVV10": -1.72, "range": "0.22 eV, 14% of their mean size", "signs": "agree"}, "in_rev-vdW-DF2": {"depth_Å": -1.98, "height_over_the_clean_face's_outermost_atoms_Å": 1.75, "nearest_neighbours_Å": {"Pt": [2.34, 2.34, 2.34]}, "bader_charge_e": 1.09, "largest_move_of_a_film_atom_Å": 0.11, "strain_energy_of_the_film_without_its_guests_on_the_structures_mesh_eV": 0.11, "wavenumbers_cm-1": "217 220 350", "it_and_its_neighbours_Å": "Si 0.00 0.00 1.75; Pt -1.62 0.32 0.09; Pt 1.09 1.25 0.10; Pt 0.54 -1.56 0.09"}}, "shallow": {"formation_energy_eV": {"from": "solid Si", "rev-vdW-DF2": -1.25, "RPBE": -1.47, "BEEF-vdW": -1.5, "r²SCAN+rVV10": -1.47, "range": "0.25 eV, 18% of their mean size", "signs": "agree"}, "energy_over_that_on_the_face_eV": {"rev-vdW-DF2": 0.4, "RPBE": 0.05, "BEEF-vdW": 0.0, "r²SCAN+rVV10": 0.26, "range": "0.40 eV, 225% of their mean size", "signs": "too near zero to tell"}, "in_rev-vdW-DF2": {"depth_Å": 0.91, "height_over_the_clean_face's_outermost_atoms_Å": -0.64, "nearest_neighbours_Å": {"Pt": [2.27, 2.27, 2.27, 2.35, 2.35, 2.36]}, "bader_charge_e": 1.99, "largest_move_of_a_film_atom_Å": 0.76, "strain_energy_of_the_film_without_its_guests_on_the_structures_mesh_eV": 2.6, "wavenumbers_cm-1": "352 357 448", "it_and_its_neighbours_Å": "Si 0.00 0.00 -0.64; Pt -1.78 0.32 0.72; Pt 0.66 -1.73 0.67; Pt 1.22 1.39 0.68; Pt -0.53 1.58 -2.29; Pt -1.08 -1.28 -2.29; Pt 1.67 -0.32 -2.28"}}, "deep": "No minimum was found that leaves the other atoms on their sites. DFT's starts there ended 1 with whole planes of the film slid sideways. The lowest structure at that depth, with whole planes of the film slid sideways, lies +1.74 eV from the state on the face, in rev-vdW-DF2 on the structures' mesh."}, "barriers": {"rates": "By transition-state theory for one atom, at kT/h over the highest in free energy of the top and the two states, with no tunnelling or count of equivalent paths. Only that atom vibrates, harmonically and as in rev-vdW-DF2, with modes under 50 cm⁻¹ raised to that. At a top it has the two modes across its own motion.", "°C": [200, 300, 400], "from the face to the shallow state": {"route": "PET-MAD's route has 4 saddles, of which DFT tried the highest 4. DFT tried the tops of 3 routes.", "inward": {"barrier_eV": {"rev-vdW-DF2": 0.93, "RPBE": 0.62, "BEEF-vdW": 0.69, "r²SCAN+rVV10": 0.79, "range": "0.31 eV, 41% of their mean size"}, "rev-vdW-DF2_zero_point_change_to_the_top_eV": 0.0, "rev-vdW-DF2_prefactor_at_300_°C_per_s": "3.3e+12", "log10_rate_constant_per_s": {"rev-vdW-DF2": [2.6, 4.3, 5.5], "RPBE": [5.9, 7.1, 7.9], "BEEF-vdW": [5.2, 6.4, 7.4], "r²SCAN+rVV10": [4.1, 5.5, 6.6], "range": [3.3, 2.8, 2.4]}}, "outward": {"no_single_barrier_or_rate": "In rev-vdW-DF2 on the structures' mesh, the route passes a minimum 0.14 eV under this state, at a depth of 0.6 Å, from which it has to climb 0.70 eV. That minimum would hold the atom, and the top's height wouldn't give the time that this way takes.", "top_over_this_state_eV": {"rev-vdW-DF2": 0.53, "RPBE": 0.57, "BEEF-vdW": 0.69, "r²SCAN+rVV10": 0.54, "range": "0.16 eV, 27% of their mean size"}}, "top_in_rev-vdW-DF2": {"depth_Å": -1.02, "height_over_the_clean_face's_outermost_atoms_Å": 0.93, "nearest_neighbours_Å": {"Pt": [2.19, 2.28, 2.31, 2.39]}, "bader_charge_e": 1.61, "largest_move_of_a_film_atom_Å": 1.67, "strain_energy_of_the_film_without_its_guests_on_the_structures_mesh_eV": 2.63, "wavenumbers_cm-1": "306 477", "it_and_its_neighbours_Å": "Si 0.00 0.00 0.93; Pt -2.17 -0.19 1.17; Pt 1.98 0.65 0.02; Pt 0.94 -1.91 0.04; Pt -0.40 2.19 0.07"}, "minima_on_its_two_sides_in_rev-vdW-DF2": {"outer": {"is": "on the face", "depth_Å": -1.85, "eV_against_the_top_on_the_structures_mesh": -0.65}, "inner": {"is": "with one of the film's atoms moved by over 1.5 Å", "depth_Å": 0.56, "eV_against_the_top_on_the_structures_mesh": -0.66}}}}, "doubts": ["Some of these results are doubtful; see the notes after them."], "notes_on_the_results": {"doubts": ["The shallow state isn't the lowest that was found. A structure with one of the film's atoms moved by over 1.5 Å lies 0.14 eV lower, in rev-vdW-DF2 on the structures' mesh, and such structures weren't sought for themselves.", "The top before the shallow state may be too high, as another route couldn't be settled in DFT. Its proposed saddle didn't converge.", "The top before the shallow state has a minimum on its inner side that lies 0.10 eV under that side's state, so the barrier from there is that much higher."]}, "run_times": ["rev-vdW-DF2 single points on a crystal at several volumes in VASP, 2 runs (1 to 2 atoms): 353 to 395 s each on 16 vCPUs (AMD EPYC, Intel Xeon).", "RPBE single points on a crystal at several volumes in VASP, 2 runs (1 to 2 atoms): 21 to 23 s each on 16 vCPUs (AMD EPYC).", "BEEF-vdW single points on a crystal at several volumes in VASP, 2 runs (1 to 2 atoms): 395 to 467 s each on 16 vCPUs (AMD EPYC).", "r²SCAN+rVV10 single points on a crystal at several volumes in VASP, 2 runs (1 to 2 atoms): 132 to 367 s each on 16 vCPUs (AMD EPYC).", "a search with the learned potential PET-MAD, 5 runs (42 to 43 atoms): 3 to 987 s each on 16 vCPUs (AMD EPYC, Intel Xeon).", "rev-vdW-DF2 relaxation of a slab in VASP, with the learned potential PET-MAD choosing the steps, 9 runs (42 to 43 atoms): 271 to 1,359 s each on 16 vCPUs (AMD EPYC, Intel Xeon).", "rev-vdW-DF2 single point on a slab in VASP, with Bader's charges by critic2, 4 runs (42 to 43 atoms): 383 to 522 s each on 16 vCPUs (AMD EPYC, Intel Xeon).", "RPBE, BEEF-vdW and r²SCAN+rVV10 single points on a slab in VASP, 4 runs (42 to 43 atoms): 2,097 to 2,650 s each on 16 vCPUs (AMD EPYC, Intel Xeon).", "rev-vdW-DF2 test for spin in VASP (42 atoms): 726 s on 16 vCPUs (Intel Xeon).", "rev-vdW-DF2 test for spin, force constants of a guest, and single point without it in VASP, 3 runs (43 atoms): 1,254 to 2,134 s each on 16 vCPUs (AMD EPYC).", "rev-vdW-DF2 search for a saddle in VASP, with the learned potential PET-MAD choosing the steps, 6 runs (43 atoms): 505 to 1,762 s each on 16 vCPUs (AMD EPYC).", "rev-vdW-DF2 band between two minima in VASP, with the learned potential PET-MAD choosing the steps (43 atoms): 1,543 s on 32 vCPUs (AMD EPYC).", "rev-vdW-DF2 relaxations from a saddle's two sides in VASP, with the learned potential PET-MAD choosing the steps (43 atoms): 2,230 s on 16 vCPUs (AMD EPYC)."]}